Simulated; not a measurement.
{"formula": "Sr3Pd2Zn2P4", "space_group": "P-3m1", "property": "Bader charges", "method": {"name": "r²SCAN, with Bader's analysis of the density", "program": "our DFT code", "known_error": "In our tests on over 100 crystals, our DFT code's and VASP's mean charges of an element differed by 0.01 e in the median, and by about 0.3 e at most, in perchlorates, where our DFT code's match a calculation with all the electrons."}, "notes": ["Sites are numbered by element in the order of the structure's list, and are given only where an element's atoms differ by 0.05 e or more.", "A Bader charge is not an oxidation state: in a salt it's usually smaller, and in an alloy it also counts how the atoms share the space.", "Our own script averages the atoms' charges, and gives any maximum of the density on a bond between two like atoms of a non-metal or metalloid to those atoms.", "Electrons between the atoms, as in an electride, count as an atom's unless the density has a maximum there."], "structure": {"cell": {"a": 4.114, "c": 16.04}, "sites": [["Sr", "1a", 0, 0, 0], ["Sr", "2c", 0, 0, 0.2791], ["Pd", "2d", "1/3", "2/3", 0.139], ["Zn", "2d", "1/3", "2/3", 0.557], ["P", "2d", "1/3", "2/3", 0.4012], ["P", "2d", "1/3", "2/3", 0.8592]], "relaxed_in": "r²SCAN", "starting_structure": "a calculated one, made by putting other elements into a structure from the Materials Project or the Crystallography Open Database and relaxing it with the learned potential PET-OMat"}, "values": {"mean_charges_e": {"Sr": 1.43, "Pd": -0.54, "Zn": 0.63, "P": -1.12}, "charges_of_unlike_sites_e": {"P1": -1.34, "P2": -0.9}, "mean_basin_volumes_Å3": {"Sr": 18.5, "Pd": 22.7, "Zn": 14.7, "P": 26.2}}, "ground_state": {"method": "r²SCAN", "program": "our DFT code", "energy_above_hull_meV_per_atom": 1, "magnetic_order": "none"}, "run_times": {"this_property": ["Our DFT code, r²SCAN single point with Bader charges (11 atoms, 441 k-points): 45 s on 4 vCPUs (Intel Xeon)."]}}